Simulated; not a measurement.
{"formula": "Al3O3N", "space_group": "R-3m", "property": "Seebeck coefficient against doping and temperature", "of": {"carriers": "holes"}, "method": {"name": "Boltzmann equation at a constant relaxation time, on HSE06's bands with spin–orbit coupling, as our own script fitted them to its levels and r²SCAN's", "program": "The DFT code and BoltzTraP2 26.3.1", "known_error": "In our only tests with gaps over 1 eV in r²SCAN, on three oxides and TiCoSb, whose gaps reach 2.2 eV, it fell short of all 14 measured coefficients, typically by a third."}, "notes": ["BoltzTraP2 interpolated the bands from 168 k-points that symmetry leaves distinct, and misses further points near the edges by about 1 meV.", "Each mass is that of one parabolic band with as many holes and the same conductivity or Seebeck coefficient.", "The values without an axis are for grains of all orientations side by side.", "While one sign of carrier conducts, the coefficient depends on how the relaxation time changes with energy, and not on its length. The second set of values has scattering in proportion to the density of states, which in doped crystals missed measurements by more, nearly always falling short, and sometimes had the wrong sign.", "Doping only moves the Fermi level in the static crystal's bands, which is crude at 10²¹ per cm³. Phonon drag and polarons are left out, and whether the crystal can be so doped or so heated isn't calculated.", "The remaining notes are on the crystal's structure and ground state.", "The gap in r²SCAN is typically 20 to 30% too narrow, by our tests."], "caution": "Some of these results are doubtful; see the notes after them.", "structure": {"cell": {"a": 5.617, "c": 13.954}, "sites": [["Al", "3a", 0, 0, 0], ["Al", "6c", 0, 0, 0.3675], ["Al", "9d", 0.5, 0, 0.5], ["O", "18h", 0.1579, 0.8421, 0.0826], ["N", "6c", 0, 0, 0.2376]], "relaxed_in": "r²SCAN", "starting_structure": "a calculated one from the Materials Project"}, "values": {"net_doping_per_cm3": [1e+18, 1e+19, 1e+20, 1e+21], "seebeck_coefficient_microvolt_per_K": {"300 K": [698, 501, 307, 138], "600 K": [808, 609, 412, 225], "900 K": [863, 665, 467, 273]}, "seebeck_coefficient_with_scattering_by_density_of_states_microvolt_per_K": {"300 K": [609, 412, 226, 81], "600 K": [725, 527, 331, 152], "900 K": [794, 595, 398, 210]}, "seebeck_coefficient_by_axis_microvolt_per_K": {"a": {"300 K": [702, 504, 310, 140], "600 K": [812, 614, 417, 229], "900 K": [868, 670, 472, 278]}, "c": {"300 K": [682, 485, 291, 123], "600 K": [780, 582, 384, 196], "900 K": [829, 631, 433, 239]}}, "conductivity_over_relaxation_time_1e18_per_ohm_m_s": {"300 K": [0.016, 0.16, 1.6, 15], "600 K": [0.014, 0.14, 1.4, 14], "900 K": [0.013, 0.13, 1.3, 12]}, "conductivity_over_relaxation_time_by_axis_1e18_per_ohm_m_s": {"a": {"300 K": [0.019, 0.19, 1.9, 19], "600 K": [0.018, 0.18, 1.8, 18], "900 K": [0.017, 0.17, 1.7, 17]}, "c": {"300 K": [0.008, 0.08, 0.79, 7.0], "600 K": [0.0062, 0.062, 0.61, 5.6], "900 K": [0.0048, 0.048, 0.48, 4.5]}}, "fermi_level_below_the_valence_band_top_eV": {"300 K": [-0.13, -0.07, -0.01, 0.08], "600 K": [-0.34, -0.22, -0.1, 0.03], "900 K": [-0.57, -0.39, -0.21, -0.02]}, "conductivity_mass_in_electron_masses": {"300 K": [1.8, 1.8, 1.8, 1.9], "600 K": [2.0, 2.0, 2.0, 2.0], "900 K": [2.2, 2.2, 2.2, 2.3]}, "seebeck_mass_in_electron_masses": {"300 K": [4.9, 4.9, 5.0, 5.4], "600 K": [5.7, 5.7, 5.7, 5.9], "900 K": [5.8, 5.8, 5.8, 5.9]}, "highest_power_factor_over_relaxation_time_1e10_W_per_m_K2_s": {"300 K": 29, "600 K": 70, "900 K": 93}, "doping_at_that_power_factor_per_cm3": {"300 K": 1e+21, "600 K": 1e+21, "900 K": 1e+21}, "seebeck_coefficient_at_that_power_factor_microvolt_per_K": {"300 K": 138, "600 K": 225, "900 K": 273}, "gap_of_these_bands_eV": 5.85}, "ground_state": {"method": "r²SCAN", "program": "dft", "energy_above_hull_meV_per_atom": 57, "magnetic_order": "none"}, "notes_on_the_results": {"notes": ["The bands are r²SCAN's, corrected by a fit to HSE06's own levels at 53 k-points. Near the edges the fit misses a point that is left out of it by about 1 meV, on average.", "The bands have a gap of 5.85 eV, against a gap of 4.99 eV in r²SCAN with spin–orbit coupling.", "Within 0.3 eV of their top, the valence bands have maxima at Γ (one valley, shared by 4 bands).", "The highest power factor is sought among the dopings of 10¹⁷ to 10²¹ per cm³ that give the coefficient the carriers' own sign, and leave the Fermi level within 0.5 eV of the gap. At 300, 600 and 900 K it is still rising at one of those limits."]}, "run_times": {"this_property": ["r²SCAN+SOC single point with band energies, 4 runs (14 atoms, 4×4×4 k-mesh): from 7 s (bands at 10 k-points) to 15 s (bands at 102 k-points) on 16 vCPUs (AMD EPYC), summing to 41 s.", "r²SCAN+SOC single point with band energies (14 atoms, 4×4×4 k-mesh, bands at 3 k-points): 9 s on 4 vCPUs (AMD EPYC).", "Gaussian-process model of a hybrid's correction to the bands, 3 runs: 1 s each on 4 vCPUs (AMD EPYC), summing to 3 s.", "HSE06+SOC single point with band energies, 2 runs (14 atoms, 50 k-points, light settings): 56 s (bands at 19 k-points) and 64 s (bands at 24 k-points) on 16 vCPUs (AMD EPYC).", "BoltzTraP2, band interpolation and Boltzmann transport (14 atoms, 7 bands, 168 irreducible k-points): 4 s on 4 vCPUs (AMD EPYC).", "BoltzTraP2, band interpolation and search for valleys (14 atoms, 7 bands, 168 irreducible k-points): 3 s on 4 vCPUs (AMD EPYC).", "Together these used 44 vCPU-minutes."]}}